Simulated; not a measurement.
{"formula": "Ca3SiO5", "space_group": "R3m", "property": "surface energy and band edges", "of": {"face": "(1 0 -1 1)", "terminations": ["half a plane of Ca2O, with 3 O at 0.82 Å beneath it as cut", "half a plane of Ca2O, with O at 0.69 Å beneath it as cut"]}, "method": {"name": "r²SCAN on a slab", "program": "dft"}, "notes": ["The cut leaves half of one plane on each side, and a face that ends in a whole plane can have very different values.", "The cut breaks 24.5 Ca–O (2.27 to 2.56 Å) bonds per nm², for the two new faces together.", "The slab's two sides differ, so its energy and stress are their means, and any pair of numbers is in the order of the terminations.", "The slab is bare and stoichiometric. A learned potential (PET-OMat) chose its cut and starting positions, from which r²SCAN relaxed it, with its middle held.", "The remaining notes are on the crystal's structure and ground state.", "The gap in r²SCAN is typically 20 to 30% too narrow, by our tests."], "caution": "Some of these results are doubtful; see the notes after them.", "values": {"mean_surface_energy_J_per_m2": null, "ionisation_energy_eV": null, "electron_affinity_eV": null}, "structure": {"cell": {"a": 7.028, "c": 25.458}, "sites": [["Ca", "9b", 0.158, 0.842, 0], ["Ca", "9b", 0.1745, 0.8255, 0.5463], ["Ca", "9b", 0.1749, 0.8251, 0.7792], ["Si", "3a", 0, 0, 0.2274], ["Si", "3a", 0, 0, 0.4492], ["Si", "3a", 0, 0, 0.6608], ["O", "3a", 0, 0, 0.0657], ["O", "3a", 0, 0, 0.291], ["O", "3a", 0, 0, 0.3862], ["O", "3a", 0, 0, 0.5955], ["O", "3a", 0, 0, 0.8141], ["O", "3a", 0, 0, 0.9413], ["O", "9b", 0.1256, 0.8744, 0.6833], ["O", "9b", 0.2061, 0.7939, 0.8748], ["O", "9b", 0.2084, 0.7916, 0.1393]], "relaxed_in": "r²SCAN", "starting_structure": "a calculated one from the Materials Project", "slab": {"atoms": 108, "thickness_A": 11.8, "surface_cell": {"a": 9.41, "b": 13.68, "gamma": 107.7}}}, "ground_state": {"method": "r²SCAN", "program": "dft", "energy_above_hull_meV_per_atom": 60, "magnetic_order": "none"}, "notes_on_the_results": {"notes": ["More than 3.5 Å below the face, neighbouring atoms move 1.2 Å against each other as the slab relaxes, so it may no longer be a piece of this crystal. So its figures are unreliable, and none is given as a value.", "The remaining notes are on the crystal's structure and ground state.", "Another structure of this formula, one from the Materials Project in space group P-1, lies 44 meV per atom below the crystal."], "on_the_method": {"known_error": "None applies, since it gives no value."}}, "run_times": {"this_property": ["The learned potential PET-OMat, first guess at the structure, which DFT may not use (27 atoms): 12 s on 4 vCPUs (AMD EPYC).", "The learned potential PET-OMat, screening and relaxations of candidate slabs, 4 runs (at most 128 atoms): from 2.1 min (1 face) to 13 min (12 faces) on 16 vCPUs, summing to 28 min.", "r²SCAN single point, 18 runs: from 16 s (54 atoms, 18 k-points) to 30 min (135 atoms, 40 k-points, cell with vacuum) on 16 vCPUs (AMD EPYC), summing to 1.7 h.", "r²SCAN single point, 3 runs (162 atoms, cell with vacuum): from 18 min (40 k-points) to 26 min (24 k-points) on 32 vCPUs (AMD EPYC), summing to 63 min.", "r²SCAN single point, 3 runs: from 31 s (27 atoms, 36 k-points) to 69 s (54 atoms, 4 k-points, cell with vacuum) on 4 vCPUs (AMD EPYC), summing to 2.4 min.", "r²SCAN relaxation in a fixed cell, 3 runs (cell with vacuum): from 2.8 min (54 atoms, 6 k-points, 9 steps) to 12 min (108 atoms, 4 k-points, 11 steps) on 16 vCPUs (AMD EPYC), summing to 26 min.", "r²SCAN single point with band energies (81 atoms, 9 k-points, bands at 14 k-points, cell with vacuum): 3.5 min on 16 vCPUs (AMD EPYC).", "r²SCAN single point with band energies, 2 runs (27 atoms, bands at 1 k-point): 13 s (16 k-points) and 15 s (25 k-points) on 4 vCPUs (AMD EPYC).", "HSE06 single point, 2 runs: 37 s (27 atoms, 16 k-points) and 16 min (54 atoms, 4 k-points, cell with vacuum) on 16 vCPUs.", "Together these used 80 vCPU-hours.", "These runs were for 5 cuts of its faces together."]}}